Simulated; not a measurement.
{"material": "amorphous SiO₂/largely crystalline HfO₂ with an oxide layer of 50% Hg and 50% Sc", "family": "dipole layers between amorphous silica and largely crystalline hafnia", "design": {"dopant": "Sc", "codopant": "Hg", "share": 50}, "added_cations_1e14_per_cm2": {"Hg": 3.63, "Sc": 3.63}, "method": "Learned potentials made this structure. NEP89 quenched the two films, and PET-MAD relaxed them, and then, with every mass set to 25 u, melted the middle of the stack at 5000 K, held it at 3200 K for 4.5 ps, cooled it to 1400 K in 9 ps and then to 100 K, and relaxed it. r²SCAN at 500 eV (PAW, Γ point, dipole correction) then relaxed it for up to 12 steps, towards 0.12 eV/Å. Atoms tagged 0 stayed where the potentials put them, and those tagged 2 moved as one body. The undoped stacks' and crystalline oxides' values were calculated beforehand in the DFT code, with the same PAW files. A threshold shift is the vacuum step of a blank, which is the same stack with a layer of HfO₂, less this stack's.", "check_against_measurements": "This method missed its check: for six elements, differences between mean shifts were 0.32 V off, where 0.25 was allowed and predicting no change gives 0.44. That supports a large change's direction, and not its size. The other quantities are unchecked. No measured shift was compared for Hg. Measured with Sc alone, in other stacks: −0.05 V for a whole film of its oxide, with fixed charge taken out (Adachi et al., ECS Transactions 11(4), 157, 2007).", "limits": "There is no silicon channel, gate metal or fixed charge, and the layer was put at the interface by hand. The potentials have no explicit long-range electrostatics. PET-MAD's energies favour large dipoles more than r²SCAN's do, so it probably exaggerates differences between layers. The slab's free faces can set its gap. The melt's height is fixed by an assumed volume for each oxide, which the added thickness mostly repeats.", "note": "This is one small glass. Its step scatters from glass to glass by 0.6 to 1.2 V, depending on the layer, so only the mean of many is a prediction. A state's shares are as the DFT code divides it among the atoms, and another division would give other shares.", "zero_of_the_shifts": "The blank only adds HfO₂ to HfO₂, which should shift nothing, yet its vacuum step lies 0.26 ± 0.05 V from that of the stack with no layer, for an unknown cause. So the zero of these shifts is unsure by about that much, and those from the blank were mostly more negative than the measured ones.", "left_out_of_the_mean_because": "the gap was under 0.2 eV", "r2SCAN": {"vacuum_step_hafnia_less_silica_eV": -1.254, "slab_gap_eV": 0.043, "highest_filled_state_shares": {"Si": 0.0, "O": 0.96, "Hf": 0.04, "Hg": 0.0, "Sc": 0.0}, "lowest_empty_state_shares": {"Si": 0.0, "O": 0.96, "Hf": 0.03, "Hg": 0.0, "Sc": 0.0}, "threshold_shift_V": -0.164, "largest_force_left_eV_per_angstrom": 0.471, "dopants": {"Hg": {"effective_coordination_number": 2.55, "oxygen_bond_angstrom": 2.234, "share_of_its_oxygens_on_Si": 0.82, "share_of_its_oxygens_on_Hf": 0.27}, "Sc": {"effective_coordination_number": 4.38, "oxygen_bond_angstrom": 2.056, "share_of_its_oxygens_on_Si": 0.53, "share_of_its_oxygens_on_Hf": 0.53}}, "Si_O_Si_bridges": 40, "oxygens_on_one_Si": 16, "O_O_bonds": 0}, "structure_from_the_learned_potentials": {"cell_angstrom": [10.5, 10.5, 29.0], "elements": "Si O O Si Si Si Si O O Si Si O Si O O O O O O Si O O Si O O O O Si O Si O Si O O O O O O Si O O O Si O Si O Si Si O Si O Si Si O O Si O O O O O O O Si O Si O O O O O O O O O Hf Hf Hf O O O Hf O Hf O Hf O Hf Hf Hf O O O Hf O O Hf Hf O O Hf Hf O O O Hf O O Hf O O Hf O O O O O Hf Hf O O Hf O O Hf O O Hf Hf O O O O O O O O O O O Hf O O O O O O Hg Hg Sc O O Sc O Sc O Hg Hg O O O Sc", "tags": "000110000011010101110110011001011111011101001111100011011110010010101010121212222212222122112112112121211122111211212122112212222111211211211122111111111111111111", "positions_angstrom": [[0.76, 0.581, 5.961], [4.452, 4.374, 8.127], [8.65, 3.185, 6.85], [6.973, 2.817, 14.399], [10.062, 5.154, 10.497], [4.683, 7.5, 6.66], [5.706, 1.906, 6.054], [0.191, 9.733, 6.668], [2.17, 0.05, 5.308], [8.631, 1.666, 6.261], [6.073, 6.927, 10.606], [4.51, 6.782, 10.287], [9.533, 9.768, 7.81], [6.964, 0.927, 16.687], [4.379, 6.017, 6.048], [0.887, 4.307, 10.818], [1.183, 1.844, 6.886], [3.561, 10.176, 12.216], [8.926, 4.909, 11.627], [1.712, 2.09, 14.492], [5.341, 3.475, 5.789], [5.794, 10.0, 9.087], [7.701, 5.305, 12.682], [3.704, 10.429, 7.564], [3.813, 7.754, 8.016], [6.264, 8.394, 11.237], [10.498, 6.734, 10.6], [9.352, 4.511, 7.454], [2.787, 3.875, 6.15], [1.816, 7.03, 15.912], [4.206, 8.718, 5.67], [3.457, 3.536, 12.533], [10.355, 10.101, 9.148], [4.843, 2.712, 17.813], [1.586, 0.514, 14.139], [8.128, 9.878, 10.337], [7.197, 1.58, 5.511], [7.07, 6.79, 9.299], [2.228, 4.364, 9.895], [6.525, 5.85, 11.686], [8.646, 0.603, 7.503], [3.379, 4.024, 10.968], [1.56, 3.396, 7.098], [2.054, 3.38, 8.643], [3.211, 7.177, 9.392], [5.999, 0.44, 11.496], [1.044, 7.914, 11.202], [4.394, 0.85, 11.568], [2.126, 8.222, 9.991], [7.62, 7.162, 7.809], [9.89, 1.242, 5.268], [4.726, 0.668, 8.594], [6.541, 9.792, 10.51], [4.648, 10.409, 17.76], [8.622, 8.436, 7.806], [9.68, 10.227, 10.596], [10.499, 9.185, 11.504], [4.064, 1.225, 9.955], [7.31, 1.398, 13.636], [9.582, 4.357, 9.05], [0.354, 4.46, 6.819], [8.048, 6.255, 13.905], [4.675, 0.869, 5.334], [4.265, 4.461, 6.503], [9.658, 1.219, 11.279], [3.661, 10.243, 5.938], [2.355, 5.824, 9.226], [8.454, 5.859, 7.225], [1.898, 7.792, 12.529], [5.608, 1.663, 7.67], [4.043, 4.656, 13.5], [6.298, 7.531, 6.922], [0.085, 2.25, 17.757], [6.566, 1.532, 23.73], [7.833, 6.755, 19.064], [5.128, 1.531, 22.204], [3.796, 10.177, 19.634], [10.384, 5.026, 22.2], [6.24, 10.28, 21.917], [9.011, 5.025, 23.668], [3.714, 6.786, 21.725], [10.378, 1.53, 22.201], [2.794, 2.582, 15.679], [5.126, 8.532, 22.21], [3.712, 10.284, 21.722], [7.714, 10.279, 23.302], [8.973, 3.27, 21.717], [9.673, 3.25, 19.368], [7.716, 6.778, 23.302], [7.717, 3.275, 23.3], [7.099, 10.348, 19.417], [2.081, 5.411, 15.762], [3.755, 8.536, 23.682], [8.938, 1.63, 16.561], [4.931, 4.974, 19.877], [8.966, 6.78, 21.718], [0.873, 0.251, 18.857], [8.099, 8.895, 18.628], [1.314, 8.531, 23.729], [5.781, 5.691, 16.049], [2.464, 6.78, 23.307], [4.713, 8.664, 16.533], [6.249, 3.279, 21.909], [8.021, 2.633, 18.492], [5.062, 8.5, 20.095], [3.757, 3.232, 19.436], [1.0, 3.278, 21.909], [6.572, 5.026, 23.73], [6.409, 1.431, 18.54], [0.979, 7.265, 17.318], [4.148, 10.223, 15.163], [2.465, 3.278, 23.303], [2.296, 3.994, 18.353], [7.121, 3.872, 13.172], [0.993, 6.78, 21.916], [9.915, 8.392, 19.552], [0.991, 10.281, 21.916], [5.524, 6.843, 19.079], [2.461, 10.282, 23.306], [9.007, 8.53, 23.672], [2.565, 1.384, 19.269], [9.855, 6.548, 18.689], [3.756, 1.531, 23.678], [3.722, 3.277, 21.721], [1.117, 3.865, 16.796], [6.241, 6.781, 21.918], [1.32, 5.028, 23.729], [10.378, 8.531, 22.202], [5.132, 5.028, 22.205], [4.073, 7.284, 17.882], [5.482, 2.83, 15.06], [8.927, 7.797, 16.88], [8.963, 10.281, 21.715], [10.25, 5.081, 20.06], [1.362, 10.197, 17.006], [6.567, 8.53, 23.732], [10.34, 1.554, 20.131], [4.994, 1.535, 20.099], [1.314, 1.534, 23.731], [8.133, 3.091, 15.485], [10.411, 9.107, 16.288], [2.09, 9.338, 19.5], [3.76, 5.029, 23.674], [9.006, 1.525, 23.675], [4.427, 2.23, 12.392], [10.012, 4.749, 17.578], [9.381, 0.075, 15.241], [7.846, 2.495, 10.651], [9.748, 0.804, 13.333], [4.325, 4.6, 15.411], [0.332, 2.636, 15.189], [9.378, 10.343, 17.811], [4.444, 1.402, 16.18], [0.855, 7.985, 14.928], [2.642, 9.253, 13.79], [2.052, 2.943, 13.14], [6.638, 10.097, 14.243], [5.954, 3.687, 9.377], [6.424, 8.163, 17.592], [3.209, 7.762, 15.429], [6.118, 8.31, 14.994], [7.306, 6.854, 15.687]]}, "structure_after_r2SCAN": {"cell_angstrom": [10.5, 10.5, 29.0], "elements": "Si O O Si Si Si Si O O Si Si O Si O O O O O O Si O O Si O O O O Si O Si O Si O O O O O O Si O O O Si O Si O Si Si O Si O Si Si O O Si O O O O O O O Si O Si O O O O O O O O O Hf Hf Hf O O O Hf O Hf O Hf O Hf Hf Hf O O O Hf O O Hf Hf O O Hf Hf O O O Hf O O Hf O O Hf O O O O O Hf Hf O O Hf O O Hf O O Hf Hf O O O O O O O O O O O Hf O O O O O O Hg Hg Sc O O Sc O Sc O Hg Hg O O O Sc", "tags": "000110000011010101110110011001011111011101001111100011011110010010101010121212222212222122112112112121211122111211212122112212222111211211211122111111111111111111", "positions_angstrom": [[0.76, 0.581, 5.961], [4.452, 4.374, 8.127], [8.65, 3.185, 6.85], [6.934, 2.605, 14.259], [10.079, 5.138, 10.49], [4.683, 7.5, 6.66], [5.706, 1.906, 6.054], [0.191, 9.733, 6.668], [2.17, 0.05, 5.308], [8.631, 1.666, 6.261], [6.098, 6.888, 10.615], [4.531, 6.766, 10.292], [9.533, 9.768, 7.81], [6.6, 0.669, 16.613], [4.379, 6.017, 6.048], [0.924, 4.324, 10.82], [1.183, 1.844, 6.886], [3.604, 10.248, 12.184], [8.958, 4.873, 11.632], [1.776, 1.974, 14.26], [5.341, 3.475, 5.789], [5.78, 9.964, 9.057], [7.711, 5.19, 12.672], [3.704, 10.429, 7.564], [3.813, 7.754, 8.016], [6.298, 8.362, 11.243], [10.489, 6.729, 10.587], [9.352, 4.511, 7.454], [2.787, 3.875, 6.15], [1.762, 6.738, 15.909], [4.206, 8.718, 5.67], [3.574, 3.5, 12.418], [10.372, 10.093, 9.14], [4.622, 2.424, 17.732], [1.527, 0.398, 14.014], [8.149, 9.825, 10.296], [7.197, 1.58, 5.511], [7.083, 6.776, 9.303], [2.251, 4.375, 9.873], [6.546, 5.801, 11.698], [8.646, 0.603, 7.503], [3.448, 4.043, 10.894], [1.56, 3.396, 7.098], [2.054, 3.38, 8.643], [3.234, 7.172, 9.396], [6.037, 0.399, 11.419], [1.015, 7.901, 11.2], [4.478, 0.882, 11.509], [2.164, 8.206, 10.052], [7.62, 7.162, 7.809], [9.89, 1.242, 5.268], [4.726, 0.668, 8.594], [6.563, 9.738, 10.453], [4.43, 10.074, 17.66], [8.622, 8.436, 7.806], [9.688, 10.224, 10.583], [10.493, 9.181, 11.5], [4.069, 1.252, 9.936], [7.241, 1.183, 13.502], [9.582, 4.357, 9.05], [0.354, 4.46, 6.819], [8.044, 6.073, 13.952], [4.675, 0.869, 5.334], [4.265, 4.461, 6.503], [9.637, 1.226, 11.229], [3.661, 10.243, 5.938], [2.358, 5.836, 9.209], [8.454, 5.859, 7.225], [1.826, 7.775, 12.569], [5.608, 1.663, 7.67], [4.04, 4.598, 13.466], [6.298, 7.531, 6.922], [-0.177, 1.933, 17.47], [6.153, 1.16, 23.579], [7.297, 6.541, 19.254], [4.715, 1.159, 22.053], [3.478, 9.821, 19.481], [9.971, 4.654, 22.049], [5.828, 9.908, 21.766], [8.598, 4.653, 23.517], [3.302, 6.414, 21.574], [9.965, 1.159, 22.05], [2.793, 2.371, 15.52], [4.713, 8.16, 22.059], [3.3, 9.912, 21.571], [7.301, 9.908, 23.151], [8.56, 2.899, 21.566], [9.491, 2.958, 19.124], [7.303, 6.407, 23.152], [7.304, 2.904, 23.149], [6.856, 10.014, 19.329], [2.097, 5.134, 15.724], [3.342, 8.164, 23.531], [8.558, 1.219, 16.544], [4.573, 4.636, 19.8], [8.553, 6.409, 21.567], [0.63, 0.019, 18.63], [7.913, 8.519, 18.732], [0.901, 8.159, 23.578], [5.714, 5.416, 16.043], [2.051, 6.409, 23.156], [4.635, 8.407, 16.408], [5.836, 2.907, 21.758], [7.787, 2.27, 18.405], [4.672, 8.164, 19.971], [3.426, 2.882, 19.29], [0.587, 2.907, 21.758], [6.159, 4.655, 23.579], [6.13, 1.107, 18.529], [1.135, 6.811, 17.452], [4.162, 9.984, 15.027], [2.052, 2.907, 23.152], [1.945, 3.634, 18.257], [7.168, 3.719, 13.111], [0.58, 6.409, 21.765], [9.663, 7.931, 19.677], [0.578, 9.91, 21.765], [5.219, 6.461, 19.082], [2.048, 9.91, 23.155], [8.594, 8.159, 23.522], [2.298, 1.069, 19.047], [10.048, 6.288, 18.515], [3.344, 1.159, 23.528], [3.309, 2.905, 21.57], [0.921, 3.606, 16.567], [5.828, 6.41, 21.768], [0.907, 4.656, 23.578], [9.965, 8.16, 22.051], [4.72, 4.656, 22.054], [3.958, 6.93, 17.672], [5.463, 2.646, 14.959], [8.917, 7.31, 17.073], [8.55, 9.91, 21.564], [9.952, 4.755, 19.924], [1.066, 9.833, 16.781], [6.154, 8.158, 23.581], [10.061, 1.24, 19.941], [4.648, 1.163, 19.976], [0.901, 1.162, 23.58], [8.106, 2.729, 15.384], [10.105, 8.833, 16.093], [1.742, 9.049, 19.299], [3.347, 4.658, 23.523], [8.594, 1.154, 23.524], [4.639, 2.278, 12.289], [9.852, 4.496, 17.412], [9.154, -0.18, 15.124], [7.896, 2.481, 10.514], [9.691, 0.964, 13.345], [4.24, 4.348, 15.355], [0.39, 2.638, 14.806], [9.124, 9.927, 17.722], [4.446, 1.173, 16.036], [0.526, 7.412, 15.055], [2.702, 9.27, 13.662], [2.215, 2.74, 12.908], [6.6, 9.838, 14.066], [5.996, 3.707, 9.303], [6.359, 7.823, 17.492], [3.005, 7.667, 15.379], [6.113, 8.084, 14.956], [7.225, 6.554, 15.731]]}, "run_times": ["melt and quench of 2 cells with the learned potential PET-MAD, 64 runs (162 atoms): 2,800 to 8,957 s each on 4 vCPUs (AMD EPYC, Intel Xeon).", "r²SCAN relaxation, 122 runs (162 atoms): 133 to 1,452 s each on 16 vCPUs (AMD EPYC, Intel Xeon).", "HSE06 single point, 2 runs (162 atoms): 422 to 810 s each on 16 vCPUs (AMD EPYC, Intel Xeon)."]}